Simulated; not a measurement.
{"formula": "C10H14N8NiO2", "space_group": "C2/m", "property": "orbital make-up of the electronic states", "method": {"name": "r²SCAN+rVV10, with Löwdin's projections of the states", "program": "our DFT code", "known_error": "In our tests on 61 crystals, our DFT code and VASP agreed within 0.05 eV on a centre and 1 point on a share nine times in ten, but another choice of orbitals often changes a share by 10 to 60% of itself, and typically moves a centre by 0.1 eV, or by 0.3 for an early metal's d and 0.7 for a metal's p."}, "notes": ["Our DFT code projects the states on free atoms' orbitals, made orthogonal by Löwdin's method, and our own script averages over energy, so counts and shares are approximate.", "A shell's centre is the mean energy of the middle 80% of its filled states, over all its element's atoms, and its marks are the means around their 10% and 90% points. Its count includes its share of the bonds, so a formally empty shell has one too.", "What a shell has below the lowest energy that is counted, as in the 2s bands of N, O and F, is left out, so its count can be short.", "Energies are from the valence-band top, and states are counted down to −12 eV. A shell may have gaps between its marks, so its centre is a mean and needn't be a level. Weight in a distant band can pull a mark far out, and the centre too.", "The shares of the highest filled and the lowest empty state are means over any states that are degenerate with them. Those within 0.3 eV can differ, since a flatter band nearby can outweigh that state.", "The rest of the states lies in shells that aren't named, such as most elements' outer s, or in no orbital, as between the atoms. Most metals' empty p shells aren't projected on, so their neighbours' counts and shares take in part of that weight.", "The remaining notes are on the crystal's structure and ground state.", "Without a U, the gap in r²SCAN+rVV10 of a compound with moments on an open d shell can be several times too narrow.", "r²SCAN+rVV10 can choose the wrong magnetic order, or give one to a crystal that really has none."], "caution": "The crystal's structure or ground state is in some doubt; see the notes after the results.", "structure": {"cell": {"a": 12.975, "b": 7.304, "c": 7.962, "beta": 112.14}, "sites": [["Ni", "2a", 0, 0, 0], ["C", "4i", 0.18, 0, 0.3473], ["C", "4i", 0.1868, 0, 0.6568], ["C", "4i", 0.3601, 0, 0.5952], ["C", "8j", 0.1151, 0.3456, 0.9289], ["O", "4i", 0.0763, 0, 0.2797], ["N", "4i", 0.2392, 0, 0.5246], ["N", "4i", 0.3705, 0, 0.1388], ["N", "8j", 0.105, 0.1998, 0.9808], ["H", "4i", 0.0969, 0, 0.5883], ["H", "4i", 0.2295, 0, 0.2621], ["H", "4i", 0.3886, 0, 0.4829], ["H", "8j", 0.108, 0.3783, 0.3213], ["H", "8j", 0.2128, 0.1211, 0.743]], "relaxed_in": "r²SCAN+rVV10", "starting_structure": "a measured one from the Crystallography Open Database"}, "values": {"filled_shells": {"Ni 3d": {"electrons_per_atom": 8.2, "centre_eV": -1.47, "lower_mark_eV": -4.9, "upper_mark_eV": -0.3}, "C 2p": {"electrons_per_atom": 2.5, "centre_eV": -5.5, "lower_mark_eV": -8.9, "upper_mark_eV": -3.1}, "O 2p": {"electrons_per_atom": 4.7, "centre_eV": -3.95, "lower_mark_eV": -7.6, "upper_mark_eV": -0.9}, "N 2p": {"electrons_per_atom": 3.6, "centre_eV": -4.22, "lower_mark_eV": -8.8, "upper_mark_eV": -0.9}, "H 1s": {"electrons_per_atom": 0.7, "centre_eV": -5.6, "lower_mark_eV": -9.0, "upper_mark_eV": -2.8}}, "shares_within_0.3_eV_of_the_valence_band_top_percent": {"Ni 3d": 49, "N 2p": 35, "O 2p": 10, "C 2p": 3, "H 1s": 1, "the rest": 3}, "shares_within_0.3_eV_of_the_conduction_band_bottom_percent": {"Ni 3d": 74, "C 2p": 7, "N 2p": 6, "O 2p": 4, "H 1s": 1, "the rest": 7}, "shares_of_the_highest_filled_state_percent": {"N 2p": 59, "Ni 3d": 29, "C 2p": 3, "O 2p": 2, "the rest": 7}, "shares_of_the_lowest_empty_state_percent": {"Ni 3d": 68, "C 2p": 14, "N 2p": 9, "the rest": 9}, "other_spins_edge_below_the_valence_band_top_eV": 0.1, "other_spins_edge_above_the_conduction_band_bottom_eV": 1.28, "top_and_bottom_have_opposite_spins": true}, "ground_state": {"method": "r²SCAN+rVV10", "program": "our DFT code", "energy_above_hull_meV_per_atom": 225, "magnetic_order": "ferromagnetic", "kind_of_order_is_decided_in_this_method": false}, "notes_on_the_results": {"notes": ["The remaining notes are on the crystal's structure and ground state.", "The magnetic order is undecided, since the lowest states are too close to rank with confidence. The spins lie 7.3 Å or more apart and hardly couple, so they would be paramagnetic at all but the lowest temperatures.", "The gap depends on the order: in r²SCAN+rVV10 and on the same k-points, another state, with opposed spins and no net moment, has a gap that is 0.26 eV wider."]}, "run_times": {"this_property": ["Our DFT code, r²SCAN+rVV10 single point with density of states (35 atoms, 4×4×4 k-mesh, 648-point k-mesh for the density of states, spin-polarised): 86 s on 16 vCPUs (AMD EPYC)."]}}